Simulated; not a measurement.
{"formula": "C11H11IN4O", "space_group": "P-1", "property": "orbital make-up of the electronic states", "method": {"name": "r²SCAN+rVV10, with Löwdin's projections of the states", "program": "our DFT code", "known_error": "In our tests on 61 crystals, our DFT code and VASP agreed within 0.05 eV on a centre and 1 point on a share nine times in ten, but another choice of orbitals often changes a share by 10 to 60% of itself, and typically moves a centre by 0.1 eV, or by 0.3 for an early metal's d and 0.7 for a metal's p."}, "notes": ["Our DFT code projects the states on free atoms' orbitals, made orthogonal by Löwdin's method, and our own script averages over energy, so counts and shares are approximate.", "A shell's centre is the mean energy of the middle 80% of its filled states, over all its element's atoms, and its marks are the means around their 10% and 90% points. Its count includes its share of the bonds, so a formally empty shell has one too.", "Energies are from the valence-band top, and states are counted down to −12 eV. A shell may have gaps between its marks, so its centre is a mean and needn't be a level. Weight in a distant band can pull a mark far out, and the centre too.", "The shares of the highest filled and the lowest empty state are means over any states that are degenerate with them. Those within 0.3 eV can differ, since a flatter band nearby can outweigh that state.", "The rest of the states lies in shells that aren't named, such as most elements' outer s, or in no orbital, as between the atoms.", "These states are calculated without spin–orbit coupling, which would split I 5p.", "The remaining notes are on the crystal's structure and ground state.", "With spin–orbit coupling a gap in r²SCAN+rVV10 is usually too narrow, so it needn't be nearer the real one than the gap without."], "caution": "Some of these results are doubtful; see the notes after them.", "structure": {"cell": {"a": 7.292, "b": 8.341, "c": 10.163, "alpha": 98.25, "beta": 103.33, "gamma": 99.79}, "sites": [["C", "2i", 0.0854, 0.4108, 0.2039], ["C", "2i", 0.0947, 0.2214, 0.0056], ["C", "2i", 0.0966, 0.7741, 0.0585], ["C", "2i", 0.1054, 0.5849, 0.8591], ["C", "2i", 0.1691, 0.9307, 0.7204], ["C", "2i", 0.186, 0.3156, 0.1365], ["C", "2i", 0.1821, 0.872, 0.1932], ["C", "2i", 0.1971, 0.1176, 0.9354], ["C", "2i", 0.1824, 0.7463, 0.5367], ["C", "2i", 0.1964, 0.6757, 0.9901], ["C", "2i", 0.3826, 0.8015, 0.6386], ["H", "2i", 0.0692, 0.1483, 0.4482], ["H", "2i", 0.1579, 0.4834, 0.3057], ["H", "2i", 0.1166, 0.6182, 0.537], ["H", "2i", 0.1826, 0.5092, 0.8049], ["H", "2i", 0.1853, 0.7593, 0.4323], ["H", "2i", 0.3348, 0.3152, 0.1831], ["H", "2i", 0.3282, 0.8678, 0.2472], ["H", "2i", 0.3436, 0.6725, 0.0407], ["H", "2i", 0.4421, 0.6952, 0.664], ["H", "2i", 0.4332, 0.9415, 0.8519], ["H", "2i", 0.4837, 0.8816, 0.5993], ["O", "2i", 0.3616, 0.1021, 0.9842], ["N", "2i", 0.0744, 0.8596, 0.5926], ["N", "2i", 0.0896, 0.0292, 0.8034], ["N", "2i", 0.0969, 0.9651, 0.2606], ["N", "2i", 0.3407, 0.8953, 0.7577], ["I", "2i", 0.3782, 0.3181, 0.642]], "relaxed_in": "r²SCAN+rVV10", "starting_structure": "a measured one from the Crystallography Open Database"}, "values": {"filled_shells": {"C 2p": {"electrons_per_atom": 2.6, "centre_eV": -5.9, "lower_mark_eV": -9.9, "upper_mark_eV": -2.3}, "H 1s": {"electrons_per_atom": 0.6, "centre_eV": -6.68, "lower_mark_eV": -11.2, "upper_mark_eV": -3.4}, "O 2p": {"electrons_per_atom": 4.6, "centre_eV": -4.39, "lower_mark_eV": -7.7, "upper_mark_eV": -1.9}, "N 2p": {"electrons_per_atom": 3.3, "centre_eV": -6.04, "lower_mark_eV": -11.2, "upper_mark_eV": -1.5}, "I 5p": {"electrons_per_atom": 5.7, "centre_eV": -0.24, "lower_mark_eV": -0.4, "upper_mark_eV": 0.0}}, "shares_within_0.3_eV_of_the_valence_band_top_percent": {"I 5p": 93, "C 2p": 2, "N 2p": 2, "H 1s": 1, "the rest": 2}, "shares_within_0.3_eV_of_the_conduction_band_bottom_percent": {"C 2p": 64, "N 2p": 25, "O 2p": 6, "H 1s": 1, "the rest": 3}, "shares_of_the_highest_filled_state_percent": {"I 5p": 96, "C 2p": 1, "N 2p": 1, "the rest": 1}, "shares_of_the_lowest_empty_state_percent": {"C 2p": 64, "N 2p": 27, "O 2p": 4, "H 1s": 1, "I 5p": 1, "the rest": 4}}, "ground_state": {"method": "r²SCAN+rVV10", "program": "our DFT code", "energy_above_hull_meV_per_atom": 220, "magnetic_order": "none"}, "notes_on_the_results": {"notes": ["What a shell has below the lowest energy that is counted, as in the 2s bands of N, O and F, is left out, so its count can be short. That limit may run through a band here, so the marks and centres of H 1s and N 2p may depend on it.", "The remaining notes are on the crystal's structure and ground state.", "Its volume ends 5% smaller than in the measured structure from which it began. The calculation leaves out thermal and zero-point expansion.", "In our tests on crystals of molecules, so narrow a gap in r²SCAN+rVV10 was typically 25 to 40% narrower than HSE06's, which may itself be too narrow."]}, "run_times": {"this_property": ["Our DFT code, r²SCAN+rVV10 single point with density of states (56 atoms, 36 k-points, 336-point k-mesh for the density of states): 90 s on 16 vCPUs (AMD EPYC)."]}}